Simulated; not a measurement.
{"formula": "MgCoAl4", "space_group": "Pmma", "property": "plasma frequency and Fermi velocity", "method": {"name": "r²SCAN", "program": "The DFT code and BoltzTraP2 26.3.1", "known_error": "In our tests on 28 metals, its plasma frequencies missed the measured ones by 13% in the median and were mostly too high, most of all in the magnets Fe and FeSn, at 1.7 and 2.6 times the measured."}, "notes": ["BoltzTraP2 interpolated the bands from 474 irreducible k-points. The sums over the Fermi surface are at 300 K, without spin–orbit coupling. The plasma frequency is Drude's, unscreened. All electrons are taken to have one mean free path λ, which isn't calculated. Correlations that make electrons heavier are left out.", "The remaining notes are on the crystal's structure and ground state.", "r²SCAN puts the magnetic metals Cr, Fe and Co too low in energy beside many of their compounds, so one that has been made can seem unstable, most of all where that element is among its competing phases."], "structure": {"cell": {"a": 7.798, "b": 3.808, "c": 6.478}, "sites": [["Mg", "2e", 0.25, 0, 0.4059], ["Co", "2e", 0.25, 0, 0.807], ["Al", "2a", 0, 0, 0], ["Al", "2f", 0.25, 0.5, 0.0545], ["Al", "4j", 0.0685, 0.5, 0.6935]], "relaxed_in": "r²SCAN", "starting_structure": "a calculated one from the Alexandria database"}, "values": {"plasma_frequency_eV": 3.98, "rms_fermi_velocity_1e5_m_per_s": 6.39, "resistivity_times_mean_free_path_1e-16_ohm_m2": 21.6, "lowest_plasma_frequency_eV": 3.2, "highest_plasma_frequency_eV": 5.17, "resistivity_times_mean_free_path_along_best_axis_1e-16_ohm_m2": 13.3, "resistivity_times_mean_free_path_along_worst_axis_1e-16_ohm_m2": 33.1}, "ground_state": {"method": "r²SCAN", "program": "dft", "energy_above_hull_meV_per_atom": 23, "magnetic_order": "none"}, "notes_on_the_results": {"notes": ["The plasma frequency is 5.17 eV along b, 3.25 along c and 3.20 along a, with a root mean square of 3.98. On their own k-mesh, these sums have 0.24 states per eV and atom at the Fermi level.", "The resistivity times λ is 13.3 × 10⁻¹⁶ Ω m² along b, 29.8 along c and 33.1 along a, with a harmonic mean of 21.6."]}, "run_times": {"this_property": ["r²SCAN single point with band energies, 5 runs (12 atoms, 240 k-points): from 9 s (bands at 75 k-points) to 17 s (bands at 320 k-points) on 16 vCPUs (AMD EPYC), summing to 60 s.", "BoltzTraP2, band interpolation and Boltzmann transport, 3 runs (12 atoms): from 7 s (7 bands, 75 irreducible k-points) to 8 s (7 bands, 474 irreducible k-points) on 4 vCPUs (AMD EPYC), summing to 22 s.", "Together these used 17 vCPU-minutes."]}}